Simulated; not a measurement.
{"formula": "CaTaWO6", "space_group": "P4_2nm", "property": "electric field gradients and quadrupole couplings", "method": {"name": "r²SCAN+U (U = 3 eV on W)", "program": "dft", "known_error": "In our tests on 74 crystals, none a known magnet or with a U, 83 quadrupole couplings lay typically 10% from the measured ones, but small ones can be far off, and in four salts with nearly degenerate d orbitals Fe's Mössbauer splittings were mostly 1.6 to 3 times too large."}, "notes": ["The gradients are for atoms at rest. Vzz is the tensor's principal value of largest size. A coupling is the size of eQVzz/h, for the isotope's tabulated quadrupole moment Q (Stone, IAEA, INDC(NDS)-0833, 2021). A site's number counts its element's sites in the structure's order.", "Spin–orbit coupling is left out, which can move the gradients at and beside Ta and W. In our tests it moved some heavy elements' by next to nothing, and Bi's in Bi₂Se₃ by over half.", "We haven't compared a gradient at W with measurement, so the known error doesn't cover it.", "The gradients are those of the magnetic state, whose order, uneven filling of the orbitals or slight distortion can give a site a gradient or an asymmetry that the structure's symmetry forbids. Where it makes a site's atoms differ, the largest is given. An NQR line leaves out the hyperfine field of that order, which would split it.", "The remaining notes are on the crystal's structure and ground state.", "The gap in r²SCAN+U may be too narrow, but a U on Mo or W can also open a gap in a crystal that is really a metal.", "The magnetic orders were compared without spin–orbit coupling, which is strong on W, and can change which is lowest.", "r²SCAN+U can choose the wrong magnetic order, or give one to a crystal that really has none.", "A U can give moments to a compound with one d electron that really has none, as it does the metal SrVO₃, and VO₂, whose ions really pair."], "caution": "The crystal's structure or ground state is in some doubt; see the notes after the results.", "structure": {"cell": {"a": 4.826, "c": 9.645}, "sites": [["Ca", "2a", 0, 0, 0], ["Ta", "2a", 0, 0, 0.3391], ["W", "2a", 0, 0, 0.6684], ["O", "4c", 0.1754, 0.1754, 0.5031], ["O", "4c", 0.2176, 0.2176, 0.8145], ["O", "4c", 0.2226, 0.2226, 0.1936]], "relaxed_in": "r²SCAN+U (U = 3 eV on W)", "starting_structure": "a calculated one from the Alexandria database"}, "values": {"sites": {"Ca": {"Vzz_1e21_V_per_m2": -4.22, "asymmetry": 0.42, "isotope": "43Ca", "quadrupole_coupling_size_MHz": 4.16, "highest_NQR_line_MHz": 0.876}, "Ta": {"Vzz_1e21_V_per_m2": -26.9, "asymmetry": 0.7, "isotope": "181Ta", "quadrupole_coupling_size_MHz": 2063, "highest_NQR_line_MHz": 419}, "W": {"Vzz_1e21_V_per_m2": -6.74, "asymmetry": 0.15}, "O1": {"Vzz_1e21_V_per_m2": 3.12, "asymmetry": 0.76, "Vzz_axis": "at 54° to its shortest bond (to Ta)", "isotope": "17O", "quadrupole_coupling_size_MHz": 1.93, "highest_NQR_line_MHz": 0.532}, "O2": {"Vzz_1e21_V_per_m2": 3.88, "asymmetry": 0.58, "Vzz_axis": "towards a neighbouring W", "isotope": "17O", "quadrupole_coupling_size_MHz": 2.4, "highest_NQR_line_MHz": 0.681}, "O3": {"Vzz_1e21_V_per_m2": -3.54, "asymmetry": 0.68, "Vzz_axis": "at right angles to c", "isotope": "17O", "quadrupole_coupling_size_MHz": 2.19, "highest_NQR_line_MHz": 0.611}}}, "ground_state": {"method": "r²SCAN+U", "program": "dft", "energy_above_hull_meV_per_atom": 93, "magnetic_order": "ferromagnetic"}, "notes_on_the_results": {"notes": ["By Löwdin's projections, O1's p orbital along the axis of Vzz holds 1.62 electrons, and the two across it 1.68 each on average; O2's p orbital along the axis of Vzz holds 1.61 electrons, and the two across it 1.69 each on average; O3's p orbital along the axis of Vzz holds 1.70 electrons, and the two across it 1.63 each on average. These counts move charge from anions to cations, so they compare only between sites with like neighbours, and to about 0.03 electron. In our tests an imbalance of under 0.2 electron followed the gradient poorly.", "The remaining notes are on the crystal's structure and ground state.", "The lowest calculated mixture of competing phases rests on the fitted energy of W, with which that metal's compounds are usually off by 0.1 eV for each of its atoms, and seldom by over 0.3. Alloys and other metal-rich compounds of W are left out in r²SCAN+U, and one of them might lower the mixture.", "The electrons with a U may settle in several states, and this is the lowest that a search found in this cell."]}, "run_times": {"this_property": ["r²SCAN+U single point with electric field gradients (18 atoms, 256 k-points, spin-polarised): 27 s on 16 vCPUs (AMD EPYC).", "r²SCAN+U single point (18 atoms, 256 k-points, spin-polarised): 31 s on 16 vCPUs (AMD EPYC).", "Together these used 15 vCPU-minutes."]}}